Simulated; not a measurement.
{"reaction": "TeCl(NHtBu) → TeCl + NHtBu", "what": "Loss of NHtBu from (tert-butylamido)chlorotellurium as a radical, in the gas", "ligands": {"NHtBu": "tert-butylamido"}, "about": "Each species is calculated as one uncharged molecule in vacuum, in its lowest form found, whatever its form in a real solid, liquid or vapour. Molecules are chosen to fill series, and some have never been made.", "series": ["Loss of NHtBu from MCl(NHtBu) as a radical, in the gas", "Loss of X from TeClX as a radical, in the gas", "Loss of NHtBu from Te(NHtBu)Z as a radical, in the gas"], "method": {"program": "The DFT code, in Gaussian basis sets, with all electrons and scalar relativity (X2C).", "structures": "Shapes, conformers and spins were searched with the learned potential OrbMol-v2. The lowest few of each spin were then relaxed in PBE0-D3(BJ), which also gave the harmonic vibrations. That used x2c-TZVPPall on C and H, and the energies' basis on other atoms.", "energies": "Single points on those structures, each with a search for lower electronic states, in x2c-TZVPPall (quadruple zeta from K on) with added diffuse functions, and with no counterpoise correction. Open shells are unrestricted, and so is a singlet where that lowers it. Each species has the spin that is lowest in ωB97M-V, which is the main method. ωB97M(2) is a double hybrid.", "CCSD(T)": "On restricted Hartree–Fock orbitals, in x2c-TZVPPall, plus MP2's change on going to x2c-QZVPPall with added diffuse functions. Hf to Hg instead have cc-pwCVTZ-PP and cc-pwCVQZ-PP, with core potentials. The valence is correlated, with any shells just under it, and the rest is frozen. It isn't extrapolated to a complete basis.", "thermal_terms": "An ideal gas at 1 bar, of rigid rotors with PBE0-D3(BJ)'s unscaled harmonic vibrations. The entropy of modes under about 100 cm⁻¹ is damped by Grimme's formula. Only one conformer counts, so entropies and free energies of floppy molecules are rough. All the methods share these terms, and the spin–orbit shift.", "charges_and_bond_orders": "Intrinsic charges and spin populations come from the DFT code's own form of intrinsic atomic orbitals, and bond orders are Wiberg–Mayer indices in similar orbitals.", "spin_orbit_coupling": "Its shift is that of self-consistent two-component PBE0, in a triple-zeta basis with spin–orbit core potentials on heavy atoms. A light degenerate radical has its first-order lowering instead, and a free F, Cl or Br atom has its hydride's shift plus that lowering (an atom's from the DFT code's built-in PBE atom)."}, "check_against_measurements": "This reaction counts as unchecked, as the check had too few cases like it. On 36 measured main-group bond enthalpies (nearly all to H, halogens or alkyls, and none of them to Ga or In), ωB97M-V is off by a mean of 10 kJ/mol (3.1%), and passes the marks that were set beforehand.", "check_of_the_search": "Of 139 random reactions that were searched again, with 2.5 times the effort and other random starts, 0 of 263 species and 2 of 32 saddles came out over 4 kJ/mol lower. The largest fall in a barrier was 41 kJ/mol (13%). The reaction enthalpies moved by a mean of 0.1 kJ/mol (0.04%). That leaves out 1 whose repeat hadn't ended.", "doubts": ["TeCl has a degenerate ground state, whose spin–orbit lowering (about 22 kJ/mol to first order) is treated only roughly, and may be missed in part or wholly. Every method shares that error."], "products_less_reactants": {"enthalpy_at_298_K_kJ_per_mol": {"ωB97M-V": 216.5, "PBE0-D3(BJ)": 216.9, "r²SCAN-D4": 206.2, "ωB97M(2)": 229.6, "CCSD(T)": 224.1}, "agreement": "The 5 values agree on its sign. They span 23 kJ/mol, or 11% of ωB97M-V's.", "its_parts_kJ_per_mol": {"ωB97M-V electronic energy": 252.4, "spin–orbit shift": -25.9, "PBE0-D3(BJ) zero-point energy": -11.7, "heating to 298 K": 1.7}, "PBE0-D3(BJ)_entropy_at_298_K_J_per_mol_K": 167, "ωB97M-V_Gibbs_energy_at_1_bar_kJ_per_mol": {"298 K": 167, "500 K": 131, "700 K": 96}, "D3(BJ)_dispersion's_part_of_PBE0's_value_kJ_per_mol": 15.9}, "the_broken_bond_in_PBE0-D3(BJ)": {"ligand": "NHtBu", "distances_Å": {"Te–N": 1.961}, "bond_order": 1.04, "relaxed_force_constant_N_per_m": 317, "ligand's_intrinsic_charge_e": -0.2, "ligand's_Bader_charge_e": -0.38, "electronic_energy_to_part_the_unrelaxed_fragments_kJ_per_mol": 265, "their_relaxation_afterwards_kJ_per_mol": {"the rest": -3, "the ligand": -10}}, "ceilings_on_the_rate": {"method": "A rough ceiling, as no path was searched: the equilibrium constant, times the rate at which the two products would rejoin if every collision of hard spheres 5 Å across did so, and at most kT/h. A barrier to rejoining, a change of spin or the need to line up makes the real rate lower, perhaps by powers of ten. It's the forward rate alone, in the high-pressure limit, so a small molecule at a reactor's pressure can be far slower, and a surface far faster. The rates aren't checked against measurements, and an error of 10 kJ/mol changes one 8-fold at 300 °C. The methods share their entropies, whose error can be tenfold too, and isn't in the spread.", "200 °C": {"log10_of_the_rate_per_s": {"ωB97M-V": -5.3, "PBE0-D3(BJ)": -5.4, "r²SCAN-D4": -4.2, "ωB97M(2)": -6.8, "CCSD(T)": -6.1}, "spread_across_methods_in_powers_of_ten": 2.6, "in_ωB97M-V": {"set_by": "the products' parting", "ΔH_kJ_per_mol": 216, "log10_of_the_prefactor_of_exp(−ΔH/RT)_per_s": 18.5}}, "300 °C": {"log10_of_the_rate_per_s": {"ωB97M-V": -1.1, "PBE0-D3(BJ)": -1.2, "r²SCAN-D4": -0.2, "ωB97M(2)": -2.3, "CCSD(T)": -1.8}, "spread_across_methods_in_powers_of_ten": 2.1, "in_ωB97M-V": {"set_by": "the products' parting", "ΔH_kJ_per_mol": 215, "log10_of_the_prefactor_of_exp(−ΔH/RT)_per_s": 18.5}}, "400 °C": {"log10_of_the_rate_per_s": {"ωB97M-V": 1.8, "PBE0-D3(BJ)": 1.8, "r²SCAN-D4": 2.6, "ωB97M(2)": 0.8, "CCSD(T)": 1.2}, "spread_across_methods_in_powers_of_ten": 1.8, "in_ωB97M-V": {"set_by": "the products' parting", "ΔH_kJ_per_mol": 214, "log10_of_the_prefactor_of_exp(−ΔH/RT)_per_s": 18.4}}}, "species": [{"species": "TeCl(NHtBu)", "name": "(tert-butylamido)chlorotellurium", "formula": "C4H10ClNTe", "spin": "singlet", "starts_relaxed": {"by the learned potential": 32, "by DFT, until clearly higher": 1}, "in_PBE0-D3(BJ)": {"bonds_to_the_centre": [{"ligand": "Cl", "count": 1, "distances_Å": {"Te–Cl": 2.381}, "bond_order": 0.76, "relaxed_force_constant_N_per_m": 184, "ligand's_intrinsic_charge_e": -0.39}, {"ligand": "NHtBu", "count": 1, "distances_Å": {"Te–N": 1.961}, "bond_order": 1.04, "relaxed_force_constant_N_per_m": 317, "ligand's_intrinsic_charge_e": -0.2}], "angles_degrees": {"Cl–Te–N": [104]}, "centre's_charge_e": {"intrinsic": 0.59, "Bader": 0.9}, "dipole_moment_D": 2.93, "highest_filled_level_eV": -6.19, "orbital_gap_eV": 4.36, "zero_point_energy_kJ_per_mol": 365.9, "entropy_at_298_K_J_per_mol_K": 418, "strongest_harmonic_infrared_bands_[cm⁻¹,km/mol]": [[337, 56], [527, 80], [1247, 76], [3045, 39], [3140, 42]], "atoms_Å": "Te 0.000 0.000 0.000; Cl 1.268 -0.582 1.930; C -3.310 -0.535 0.669; C -2.439 -1.778 0.595; C -3.188 -2.893 -0.127; C -2.049 -2.232 1.998; N -1.249 -1.495 -0.227; H -3.604 -0.210 -0.330; H -2.783 0.286 1.158; H -4.211 -0.748 1.246; H -4.092 -3.158 0.423; H -2.570 -3.792 -0.203; H -3.471 -2.581 -1.133; H -2.937 -2.489 2.579; H -1.510 -1.443 2.524; H -1.401 -3.110 1.957; H -0.803 -2.336 -0.564"}}, {"species": "TeCl", "name": "tellurium monochloride", "formula": "ClTe", "spin": "doublet", "⟨S²⟩_in_ωB97M-V": 0.753, "starts_relaxed": {"by the learned potential": 8, "by DFT, until clearly higher": 1}, "in_PBE0-D3(BJ)": {"bonds_to_the_centre": [{"ligand": "Cl", "count": 1, "distances_Å": {"Te–Cl": 2.31}, "bond_order": 1.04, "relaxed_force_constant_N_per_m": 254, "ligand's_intrinsic_charge_e": -0.27}], "centre's_charge_e": {"intrinsic": 0.27, "Bader": 0.44}, "centre's_intrinsic_spin_population": 0.92, "dipole_moment_D": 1.35, "highest_filled_level_eV": -6.43, "orbital_gap_eV": 2.1, "zero_point_energy_kJ_per_mol": 2.4, "entropy_at_298_K_J_per_mol_K": 253, "strongest_harmonic_infrared_bands_[cm⁻¹,km/mol]": [[394, 27]], "atoms_Å": "Te 0.000 0.000 0.000; Cl -0.025 -2.109 0.943"}}, {"species": "NHtBu", "name": "tert-butylaminyl radical", "formula": "C4H10N", "smiles": "CC(C)(C)[NH]", "spin": "doublet", "⟨S²⟩_in_ωB97M-V": 0.754}], "run_times": ["search over shapes, conformers and spins, with the learned potential OrbMol-v2, 3 runs (2 to 17 atoms): 8 to 79 s each on 4 vCPUs (AMD EPYC, Intel Xeon).", "PBE0-D3(BJ) relaxations and vibrations, in the DFT code (17 atoms): 172 s on 8 vCPUs (AMD EPYC).", "single points in four functionals, with PBE0's charges and bond orders, in the DFT code (17 atoms): 191 s on 8 vCPUs (AMD EPYC).", "PBE0-D3(BJ) relaxations and vibrations, in the DFT code, 2 runs (2 to 15 atoms): 47 to 48 s each on 4 vCPUs (AMD EPYC).", "single points in four functionals, with PBE0's charges and bond orders, in the DFT code, 2 runs (2 to 15 atoms): 40 to 65 s each on 4 vCPUs (AMD EPYC).", "PBE0 single points without and with spin–orbit coupling, in the DFT code (17 atoms): 18 s on 8 vCPUs (AMD EPYC).", "CCSD(T) in a triple-zeta basis, and MP2 in a quadruple-zeta one, in the DFT code, 2 runs (15 to 17 atoms): 133 to 309 s each on 16 vCPUs (AMD EPYC).", "PBE0 single points without and with spin–orbit coupling, in the DFT code, 2 runs (2 to 15 atoms): 13 to 109 s each on 4 vCPUs (AMD EPYC).", "CCSD(T) in a triple-zeta basis, and MP2 in a quadruple-zeta one, in the DFT code (2 atoms): 16 s on 4 vCPUs (AMD EPYC).", "PBE0-D3(BJ) single points of the two unrelaxed fragments, in the DFT code (2 atoms): 14 s on 4 vCPUs (AMD EPYC)."]}